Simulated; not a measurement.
{"formula": "InBF4", "space_group": "Pmn2_1", "property": "refractive index and optical absorption", "method": {"name": "r²SCAN by independent particles, moved to HSE06's gap, without excitons, local fields, phonons or spin–orbit coupling", "program": "dft", "known_error": "In our tests on 54 crystals with direct gaps over 1.2 eV, it missed the refractive index measured below the gap by 3% on average, while Abbe numbers were about a quarter too high, and absorption near the edge was often only half the measured."}, "notes": ["The onsets rest on HSE06's gap, which is too narrow in such halides, and leave out excitons, which lower a real edge and so take back part of that error. In our tests on five, that gap lay from 1.5 eV under the measured edge of absorption to 0.3 above it.", "Coordinates of k are in the reciprocal axes of the conventional cell.", "The remaining notes are on the crystal's structure and ground state.", "The gap of a halide in r²SCAN is typically 25 to 35% too narrow, by our tests."], "caution": "The crystal's structure or ground state is in some doubt; see the notes after the results.", "values": {"refractive_index_at_long_wavelengths": 1.57, "electronic_permittivity": 2.46, "refractive_index_at_589_nm": 1.6, "refractive_index_at_589_nm_by_polarisation": {"along a": 1.61, "along b": 1.6, "along c": 1.59}, "birefringence_at_long_wavelengths": 0.011, "birefringence_at_589_nm": 0.015, "abbe_number": 25, "onset_of_direct_absorption_at_1_per_μm_eV": 5.4, "onset_above_band_gap_eV": 0.04, "onset_of_direct_absorption_at_10_per_μm_eV": 5.51, "direct_absorption_at_589_nm_per_μm": 0, "efficiency_of_an_ideal_solar_cell_0.5_μm_thick_by_direct_absorption_percent": 0.0}, "structure": {"cell": {"a": 7.422, "b": 4.93, "c": 5.549}, "sites": [["In", "2a", 0, 0.2851, 0], ["B", "2a", 0, 0.7568, 0.5025], ["F", "2a", 0, 0.4744, 0.5361], ["F", "2a", 0, 0.8783, 0.7328], ["F", "4b", 0.1533, 0.8361, 0.3737]], "relaxed_in": "r²SCAN", "starting_structure": "a calculated one from the Alexandria database"}, "ground_state": {"method": "r²SCAN", "program": "dft", "energy_above_hull_meV_per_atom": 16, "magnetic_order": "none"}, "notes_on_the_results": {"notes": ["Every transition is moved up by 0.68 eV, which makes the least direct gap 5.40 eV, as in HSE06. The band gap in HSE06 is 5.36 eV, and without phonons nothing is absorbed between the two.", "The transition across r²SCAN's least direct gap, at the zone-boundary point k = (0.5, 0, 0.5), is allowed: its Kane energy 2|p|²/m is 3.27 eV, as a mean over polarisations (3.8 along a, 0.05 along b and 5.9 along c). Several states lie at each end, and the Kane energy is summed over those at one end.", "Some polarisation reaches 1 per μm at 5.40 eV, and at 5.48 eV all of them do, a spread of 0.09 eV. By axis, it is first reached at 5.40 eV along a, 5.48 eV along b and 5.40 eV along c.", "Up to 12 eV, the mean ε₂, smoothed by 0.1 eV, has peaks of 5.0 at 6.1 eV, 4.2 at 7.3 eV, 1.1 at 9.7 eV and 0.85 at 11.2 eV.", "The remaining notes are on the crystal's structure and ground state.", "The crystal's relaxation moved far from the starting structure.", "The crystal lies 16 meV per atom above another structure of this formula, a measured one (COD 1511123) in space group Pnma."]}, "run_times": {"this_property": ["HSE06 single point with band energies (12 atoms, 36 k-points, bands at 7 k-points): 15 s on 16 vCPUs (AMD EPYC).", "r²SCAN single point with independent-particle optics (12 atoms, 90 k-points, 45-point k-mesh for the optics, 86 bands, k·p interpolation between the k-points): 34 s on 4 vCPUs (AMD EPYC).", "r²SCAN single point with independent-particle optics (12 atoms, 90 k-points, 1 k-point for the optics, 26 empty bands): 20 s on 4 vCPUs (AMD EPYC).", "Together these used 7.6 vCPU-minutes."]}}